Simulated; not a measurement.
{"formula": "C24H18N4O6PdS2", "space_group": "P-1", "property": "spin–orbit splittings at the band edges", "method": {"name": "r²SCAN with spin–orbit coupling", "program": "dft", "known_error": "In our tests on 11 semiconductors with no atom heavier than tellurium, r²SCAN's split-off energies were typically 5% under the measured ones (in Carrier and Wei, arXiv:cond-mat/0403409), while its gaps are usually too narrow, and its spin splittings have had only one test against measurement (Sakano et al., arXiv:1205.3005)."}, "notes": ["The bands, and so the gap, were made self-consistent with spin–orbit coupling, with no atom moved.", "The crystal has an inversion, which with time reversal keeps every level twofold, so no band's spins are split.", "Coordinates of k are in the reciprocal axes of the conventional cell.", "The remaining notes are on the crystal's structure and ground state.", "In a crystal of molecules, the gap in r²SCAN+rVV10 was typically 35 to 45% narrower than by G₀W₀ in our tests."], "values": {"r²SCAN_gap_without_the_coupling_eV": 3.25, "r²SCAN_gap_with_the_coupling_eV": 3.24, "valence_top_at": "near k = (0.42, 0.17, −0.08)", "conduction_bottom_at": "zone-boundary point k = (0.5, 0, 0)", "valence_spin_splitting_meV": 0, "valence_spin_splitting_coefficient_α_eV_Å": 0, "conduction_spin_splitting_meV": 0, "conduction_spin_splitting_coefficient_α_eV_Å": 0}, "structure": {"cell": {"a": 8.027, "b": 8.139, "c": 9.792, "alpha": 89.77, "beta": 74.79, "gamma": 73.15}, "sites": [["N", "2i", 0.1297, 0.7888, 0.0806], ["N", "2i", 0.2102, 0.9469, 0.823], ["H", "2i", 0.0737, 0.3221, 0.9093], ["H", "2i", 0.0713, 0.1932, 0.5406], ["H", "2i", 0.0857, 0.4067, 0.1818], ["H", "2i", 0.1873, 0.3859, 0.6618], ["H", "2i", 0.271, 0.0039, 0.3286], ["H", "2i", 0.3447, 0.8842, 0.0747], ["H", "2i", 0.3873, 0.3808, 0.2223], ["H", "2i", 0.4977, 0.6088, 0.4266], ["H", "2i", 0.482, 0.3732, 0.8328], ["Pd", "1a", 0, 0, 0], ["C", "2i", 0.0578, 0.6587, 0.1092], ["C", "2i", 0.1475, 0.5095, 0.1601], ["C", "2i", 0.2095, 0.1958, 0.5005], ["C", "2i", 0.2744, 0.3035, 0.5689], ["C", "2i", 0.2916, 0.7765, 0.1011], ["C", "2i", 0.3144, 0.4962, 0.1828], ["C", "2i", 0.3212, 0.089, 0.3804], ["C", "2i", 0.3627, 0.9981, 0.8014], ["C", "2i", 0.3873, 0.6318, 0.1532], ["C", "2i", 0.442, 0.7932, 0.6029], ["C", "2i", 0.4518, 0.3091, 0.5188], ["C", "2i", 0.497, 0.0962, 0.3285], ["O", "2i", 0.0885, 0.8598, 0.6287], ["O", "2i", 0.2301, 0.6363, 0.7667], ["O", "2i", 0.3802, 0.1056, 0.8795], ["S", "2i", 0.224, 0.7986, 0.7037]], "relaxed_in": "r²SCAN+rVV10", "starting_structure": "a measured one from the Crystallography Open Database"}, "ground_state": {"method": "r²SCAN+rVV10", "program": "dft", "energy_above_hull_meV_per_atom": 277, "magnetic_order": "none"}, "notes_on_the_results": {"notes": ["Without the coupling, neither edge is a threefold level that lies clear of the other bands, so no split-off energy is given."]}, "run_times": {"this_property": ["r²SCAN single point, 2 runs (55 atoms): 12 s (18 k-points) and 13 s (75 k-points) on 16 vCPUs.", "r²SCAN single point with band energies, 3 runs (55 atoms, 18 k-points): from 13 s (bands at 77 k-points) to 41 s (bands at 98 k-points) on 16 vCPUs, summing to 67 s.", "r²SCAN+SOC single point with band energies (55 atoms, 18 k-points, with a search for the band edges over many further k-points): 19 s on 16 vCPUs (AMD EPYC).", "Together these used 30 vCPU-minutes."]}}